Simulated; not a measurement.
{"formula": "Rh3Zn2Ga", "space_group": "Cmmm", "property": "orbital make-up of the electronic states", "method": {"name": "r²SCAN, with Löwdin's projections of the states", "program": "our DFT code", "known_error": "In our tests on 61 crystals, our DFT code and VASP agreed within 0.05 eV on a centre and 1 point on a share nine times in ten, but another choice of orbitals often changes a share by 10 to 60% of itself, and typically moves a centre by 0.1 eV, or by 0.3 for an early metal's d and 0.7 for a metal's p."}, "notes": ["Our DFT code projects the states on free atoms' orbitals, made orthogonal by Löwdin's method, and our own script averages over energy, so counts and shares are approximate.", "A shell's centre is the mean energy of the middle 80% of its filled states, over all its element's atoms, and its marks are the means around their 10% and 90% points. Its count includes its share of the bonds, so a formally empty shell has one too.", "In our tests against measurement (in arXiv:1505.05245 and arXiv:2007.11150), r²SCAN put the d states of Zn and Cd 1.6 to 3.2 eV too high.", "Energies are from the Fermi level, and states are counted down to −12 eV, or −17 for Zn 3d, Ga 4s and Ga 4p. A shell may have gaps between its marks, so its centre is a mean and needn't be a level. Weight in a distant band can pull a mark far out, and the centre too.", "Densities of states are of both spins, and are converged to about 5%, except beside narrow peaks and in dips. Those at the Fermi level are averaged over about 0.1 eV, so beside a steep edge they take in its tail.", "The rest of the states lies in shells that aren't named, such as most elements' outer s, or in no orbital, as between the atoms. Most metals' empty p shells aren't projected on, so their neighbours' counts and shares take in part of that weight."], "values": {"filled_shells": {"Rh 4d": {"electrons_per_atom": 8.6, "centre_eV": -2.2, "lower_mark_eV": -4.9, "upper_mark_eV": -0.7}, "Zn 3d": {"electrons_per_atom": 10.0, "centre_eV": -6.86, "lower_mark_eV": -7.2, "upper_mark_eV": -5.9}, "Ga 4s": {"electrons_per_atom": 1.1, "centre_eV": -7.3, "lower_mark_eV": -9.3, "upper_mark_eV": -3.4}, "Ga 4p": {"electrons_per_atom": 2.3, "centre_eV": -3.97, "lower_mark_eV": -7.3, "upper_mark_eV": -1.1}}, "states_at_the_fermi_level_per_eV_per_atom": 0.32, "mean_states_per_eV_per_atom_in_ranges_from_the_fermi_level": {"−1.5 to 0 eV": 1.12, "−0.3 to 0 eV": 0.37, "0 to 0.3 eV": 0.3, "0 to 1.5 eV": 0.22}, "shares_at_the_fermi_level_percent": {"Rh 4d": 74, "Ga 4p": 8, "Zn 3d": 2, "Ga 4s": 1, "the rest": 15}, "states_at_the_fermi_level_per_eV_per_atom_of_its_element": {"Rh 4d": 0.48, "Zn 3d": 0.016, "Ga 4s": 0.028, "Ga 4p": 0.15}}, "structure": {"cell": {"a": 4.225, "b": 12.677, "c": 5.974}, "sites": [["Rh", "4k", 0, 0, 0.2512], ["Rh", "8n", 0, 0.3317, 0.2543], ["Zn", "2b", 0.5, 0, 0], ["Zn", "2c", 0.5, 0, 0.5], ["Zn", "4i", 0, 0.1666, 0], ["Ga", "4j", 0, 0.1637, 0.5]], "relaxed_in": "r²SCAN", "starting_structure": "a calculated one from the Alexandria database"}, "ground_state": {"method": "r²SCAN", "program": "our DFT code", "energy_above_hull_meV_per_atom": 1, "magnetic_order": "none"}, "notes_on_the_results": {"notes": ["Within 1.5 eV of the Fermi level the density of states, per eV and atom and averaged over about 0.1 eV, is highest (1.76) at −0.90 eV. It stays above half of that from −2.28 to −0.48 eV, which reaches beyond those 1.5 eV. Within 1.5 eV of the Fermi level it is lowest (0.13) at +0.75 eV."]}, "run_times": {"this_property": ["Our DFT code, r²SCAN single point with density of states (12 atoms, 486 k-points, 2,816-point k-mesh for the density of states): 43 s on 16 vCPUs (AMD EPYC)."]}}